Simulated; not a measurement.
{"formula": "Ba5PtAs2O", "space_group": "Cmc2_1", "property": "spin–orbit splittings at the band edges", "method": {"name": "r²SCAN with spin–orbit coupling", "program": "dft", "known_error": "In our tests on 11 semiconductors with no atom heavier than tellurium, r²SCAN's split-off energies were typically 5% under the measured ones (in Carrier and Wei, arXiv:cond-mat/0403409), while its gaps are usually too narrow, and its spin splittings have had only one test against measurement (Sakano et al., arXiv:1205.3005)."}, "notes": ["The bands, and so the gap, were made self-consistent with spin–orbit coupling, with no atom moved.", "Coordinates of k are in the reciprocal axes of the conventional cell."], "caution": "The crystal's structure or ground state is in some doubt; see the notes after the results.", "values": {"r²SCAN_gap_without_the_coupling_eV": 1.02, "r²SCAN_gap_with_the_coupling_eV": 0.94, "valence_top_at": "near k = (0, 1, 0.29)", "conduction_bottom_at": "near k = (0, 0.58, 0.33)", "valence_spin_splitting_meV": 0, "conduction_spin_splitting_meV": 14}, "structure": {"cell": {"a": 4.739, "b": 18.629, "c": 13.113}, "sites": [["Ba", "4a", 0, 0.0175, 0], ["Ba", "4a", 0, 0.1491, 0.2494], ["Ba", "4a", 0, 0.1649, 0.613], ["Ba", "4a", 0, 0.2158, 0.9266], ["Ba", "4a", 0, 0.4814, 0.2399], ["Pt", "4a", 0, 0.3128, 0.2735], ["As", "4a", 0, 0.3596, 0.569], ["As", "4a", 0, 0.3926, 0.9347], ["O", "4a", 0, 0.0278, 0.6741]], "relaxed_in": "r²SCAN+rVV10", "starting_structure": "a calculated one from the Alexandria database"}, "ground_state": {"method": "r²SCAN+rVV10", "program": "dft", "energy_above_hull_meV_per_atom": 52, "magnetic_order": "none"}, "notes_on_the_results": {"notes": ["Without the coupling, neither edge is a threefold level that lies clear of the other bands, so no split-off energy is given.", "Spins at the valence edge: the band's two branches lie within 1 meV of each other. The edge lies 0.100 Å⁻¹ from the zone-boundary point k = (0, 1, 0.5), where time reversal makes them meet, and 109 meV higher than the band there. That is more than the splitting, so the edge has been moved by something else, and no linear coefficient describes it.", "Spins at the conduction edge: the band's two branches lie 14 meV apart. The edge lies 0.162 Å⁻¹ from the zone-boundary point k = (0, 1, 0.5), where time reversal makes them meet, and 90 meV lower than the band there. That is more than the splitting, so the edge has been moved by something else, and no linear coefficient describes it.", "The remaining notes are on the crystal's structure and ground state.", "In our tests on compounds of Rh, Ir, Pd, Pt or Au with oxygen or a halogen, so narrow a gap in r²SCAN+rVV10 was typically 45 to 65% narrower than HSE06's, which may itself be too wide."]}, "run_times": {"this_property": ["r²SCAN single point, 2 runs (18 atoms): 20 s (20 k-points) and 49 s (80 k-points) on 4 vCPUs (AMD EPYC).", "r²SCAN single point with band energies, 3 runs (18 atoms, 20 k-points): from 21 s (bands at 25 k-points) to 29 s (bands at 39 k-points) on 16 vCPUs (AMD EPYC), summing to 76 s.", "r²SCAN+SOC single point with band energies (18 atoms, 20 k-points, with a search for the band edges over many further k-points): 1.9 min on 16 vCPUs (AMD EPYC).", "Together these used 55 vCPU-minutes."]}}